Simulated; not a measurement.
{"formula": "LuNiSi3", "space_group": "Cmmm", "property": "relaxed structure and ground state", "method": {"name": "optB88-vdW", "program": "VASP 6.6.1", "in_general": "The crystal is relaxed with density functional theory in VASP, a plane-wave PAW code, using optB88-vdW, a nonlocal van der Waals functional, with spin. DFT starts from a learned potential's guess (PET-MAD or PET-OMat) where that lies near the starting structure, and from the starting structure too where the guess goes far. A few collinear magnetic orders are tried wherever a moment survives, and the relaxation keeps the starting symmetry unless such an order lowers it. All this is at 0 K, for perfectly ordered crystals, without zero-point energy, spin–orbit coupling or a Hubbard U. VASP gives the energies, forces and stresses, and our own optimiser moves the atoms and the cell, with the stress corrected for the finite cutoff."}, "structure": {"cell": {"a": 3.915, "b": 20.858, "c": 3.91}, "sites": [["Lu", "4i", 0, 0.1696, 0], ["Ni", "4j", 0, 0.3888, 0.5], ["Si", "4i", 0, 0.4435, 0], ["Si", "4j", 0, 0.0567, 0.5], ["Si", "4j", 0, 0.2818, 0.5]], "relaxed_in": "optB88-vdW", "starting_structure": "a calculated one, made by putting other elements into a structure from the Materials Project or the Crystallography Open Database and relaxing it with the learned potential PET-OMat", "before_relaxation": {"space_group": "Cmmm", "cell": {"a": 3.9, "b": 20.85, "c": 3.896}, "sites": [["Lu", "4i", 0, 0.1686, 0], ["Ni", "4j", 0, 0.3879, 0.5], ["Si", "4i", 0, 0.4437, 0], ["Si", "4j", 0, 0.0565, 0.5], ["Si", "4j", 0, 0.2814, 0.5]]}}, "values": {"volume_Å3_per_atom": 15.97, "density_g_per_cm3": 6.61, "formation_energy_eV_per_atom": -0.593, "band_gap_eV": 0.0, "magnetic_order": "none"}, "notes_on_the_results": {"notes": ["Relaxed LuNiSi₃: space group Cmmm, 10 atoms in the primitive cell, 15.97 Å³ per atom, 6.61 g/cm³", "Neighbours: Lu has 10 Si (4 at 2.95, 2 at 3.05 and 4 at 3.06 Å) and 4 Ni at 3.02 Å. Ni has 5 Si (1 at 2.23 and 4 at 2.26 Å) and 4 Lu at 3.02 Å. Si1 has 2 Ni at 2.26 Å, 1 Si at 2.36 Å and 2 Lu at 3.06 Å [4 more Si at 2.77 Å]. Si2 has 2 Ni at 2.26 Å, 1 Si at 2.36 Å and 2 Lu at 3.06 Å [4 more Si at 2.77 Å]. Si3 has 1 Ni at 2.23 Å, 2 Si at 2.37 Å and 6 Lu (4 at 2.95 and 2 at 3.05 Å). The shortest Lu–Lu distance is 3.88 Å and Ni–Ni 3.91 Å.", "Formation energy: −0.593 eV per atom, from hcp Lu (space group P6_3/mmc), ferromagnetic fcc Ni (space group Fm-3m) and Si (space group Fd-3m).", "Magnetism: no moments. No lower state came from starting with parallel spins.", "Band gap (optB88-vdW): none, so it is a metal. The density of states at the Fermi level, averaged over about 0.1 eV, is 0.23 per eV per atom."]}, "run_times": {"this_calculation": ["The learned potential PET-OMat, first guess at the structure, which DFT may not use (10 atoms): 8 s on 4 vCPUs (AMD EPYC).", "VASP, optB88-vdW single point, 5 runs (10 atoms): from 51 s (30 k-points, spin-polarised, light settings) to 19 min (160 k-points, spin-polarised, light settings) on 16 vCPUs, summing to 32 min.", "The learned potential PET-OMat, finite-difference Hessian to precondition DFT's relaxation, 2 runs (10 atoms): 8 to 11 s each on 4 vCPUs (Intel Xeon).", "VASP, optB88-vdW relaxation, 2 runs (10 atoms): 12 min (280 k-points, 4 steps) and 14 min (128 k-points, 6 steps) on 16 vCPUs (AMD EPYC).", "VASP, optB88-vdW single point with band energies (10 atoms, 280 k-points, bands at 150 k-points): 4.8 min on 16 vCPUs (AMD EPYC).", "Together these used 17 vCPU-hours."]}}